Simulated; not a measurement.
{"series": "Ru(Cp)* + O* → Ru* + cyclo[CH(O)CHCHCHCH]* (Cp is cyclopentadienyl, C5H5), on the clean faces of conductors", "what_changes": "the face", "about": "These values are gathered from the members' own records, and the series may have further members that aren't given here. A pair of members is compared in the methods that have both. The methods disagree on it if two put it in opposite orders, each by more than any stated margin, and it's otherwise too close to tell if one is within that margin. Signs are counted likewise. A percentage is null where the mean size is within the margin. Agreement between methods doesn't show that they're right.", "quantities": [{"quantity": "the reaction's energy, in eV", "methods_and_checks": ["Plane-wave PAW DFT. rev-vdW-DF2 made the structures and vibrations, from starts that learned potentials proposed, and r²SCAN+rVV10, optB88-vdW and RPBE are single points on those structures. optB88-vdW is close kin to rev-vdW-DF2, so their agreement shows little, and RPBE has no dispersion, so it binds large fragments too weakly. A star marks what is adsorbed. Each fragment is alone in its cell on a clean face, where a film that grows is crowded and rough. Energies are electronic, with no zero-point energy unless they say so. Against 9 binding energies of H, O and small molecules on Ru, Rh and Ir, derived from measurements, the mean absolute error was 0.33 eV (29% of the mean size) in rev-vdW-DF2, 0.49 (43%) in r²SCAN+rVV10, 0.33 (29%) in optB88-vdW and 0.29 (25%) in RPBE. In rev-vdW-DF2, all of them were too strong. RPBE's error is mostly that of NH₃ and two alkanes, which it binds too weakly or not at all. In rev-vdW-DF2, 7 differences between them of over 0.2 eV (0.61 on average) were 25% off, and 100% had the right sign. So rev-vdW-DF2 missed our pass mark (0.2 eV and 25%, with differences under 50% off and 85% right in sign). Trends between faces are barely tested. No measured case had a halogen, a precursor or a large ligand, or was on Mo or a compound. In all 26 whole reactions that were checked against tabulated enthalpies (of metal halides, carbonyls and RuO₄), all four methods put the way from the gaseous precursor to the film too far uphill, by a mean 1.6 to 1.9 eV a molecule (47% to 57% of the mean size). Their spread doesn't show this error, and how it's shared among the steps is unknown."], "members": [{"member": "Ru(0001)", "rev-vdW-DF2": 1.44, "r²SCAN+rVV10": 1.56, "optB88-vdW": 1.54, "RPBE": 1.96}, {"member": "Ru(10-11)", "rev-vdW-DF2": 1.05, "r²SCAN+rVV10": 1.12, "optB88-vdW": 1.12, "RPBE": 1.71}, {"member": "Ru(10-15)", "note": "Ru(Cp)* has a ring that lies on the slab, and holds its Ru by only one carbon, so it's well on the way to splitting.", "rev-vdW-DF2": 1.76, "r²SCAN+rVV10": 1.9, "optB88-vdW": 1.71, "RPBE": 1.8}], "agreement": {"margin": 0.05, "all methods but RPBE": {"on_each_member's_sign": {"agree": 3, "disagree": 0}, "on_each_pair's_order": {"agree": 3, "disagree": 0}}, "all methods": {"on_each_member's_sign": {"agree": 3, "disagree": 0}, "on_each_pair's_order": {"agree": 2, "disagree": 1}}, "r²SCAN+rVV10 against rev-vdW-DF2": {"on_each_member's_sign": {"agree": 3, "disagree": 0}, "on_each_pair's_order": {"agree": 3, "disagree": 0}, "mean_difference": 0.11, "mean_absolute_difference_as_percent_of_the_mean_size": 7.8, "mean_absolute_difference_in_changes_between_members_as_percent_of_their_mean_size": 9.9}, "optB88-vdW against rev-vdW-DF2": {"on_each_member's_sign": {"agree": 3, "disagree": 0}, "on_each_pair's_order": {"agree": 3, "disagree": 0}, "mean_difference": 0.04, "mean_absolute_difference_as_percent_of_the_mean_size": 5.2, "mean_absolute_difference_in_changes_between_members_as_percent_of_their_mean_size": 21.1}, "RPBE against rev-vdW-DF2": {"on_each_member's_sign": {"agree": 3, "disagree": 0}, "on_each_pair's_order": {"agree": 2, "disagree": 1}, "mean_difference": 0.407, "mean_absolute_difference_as_percent_of_the_mean_size": 28.7, "mean_absolute_difference_in_changes_between_members_as_percent_of_their_mean_size": 87.3}}}, {"quantity": "the barrier, as the rise from the reactants to the highest of them, the top and the products, in eV", "methods_and_checks": ["Plane-wave PAW DFT. rev-vdW-DF2 made the structures and vibrations, from starts that learned potentials proposed, and r²SCAN+rVV10, optB88-vdW and RPBE are single points on those structures. optB88-vdW is close kin to rev-vdW-DF2, so their agreement shows little, and RPBE has no dispersion, so it binds large fragments too weakly. A star marks what is adsorbed. Each fragment is alone in its cell on a clean face, where a film that grows is crowded and rough. Energies are electronic, with no zero-point energy unless they say so. Against 15 barriers of small molecules on Ru, Rh, Ir and NiAl, derived from measurements (three are those of functionals that match molecular beams, one of them RPBE), the mean absolute error was 0.41 eV (46% of the mean size) in rev-vdW-DF2, 0.50 (55%) in r²SCAN+rVV10, 0.35 (39%) in optB88-vdW and 0.16 (18%) in RPBE. On average rev-vdW-DF2 put the 7 from the gas 0.56 eV (77%) too low, the 5 splittings on the surface 0.29 eV (31%) too low and the 3 recombinations 0.28 eV (22%) too high. In rev-vdW-DF2, 29 differences between them of over 0.2 eV (0.87 on average) were 58% off, and 86% had the right sign. So rev-vdW-DF2 missed our pass mark (0.2 eV and 25%, with differences under 50% off and 85% right in sign). RPBE met it. Trends between faces are barely tested. No measured case had a halogen, a precursor or a large ligand, or was on Mo or a silicide. In all 26 whole reactions that were checked against tabulated enthalpies (of metal halides, carbonyls and RuO₄), all four methods put the way from the gaseous precursor to the film too far uphill, by a mean 1.6 to 1.9 eV a molecule (47% to 57% of the mean size). Their spread doesn't show this error, and how it's shared among the steps is unknown."], "members": [{"member": "Ru(0001)", "rev-vdW-DF2": 2.38, "r²SCAN+rVV10": 2.55, "RPBE": 3.11}, {"member": "Ru(10-11)", "note": "On the lowest proposed path DFT couldn't converge this step's saddle, so the barrier is only an estimate, which may be too high or too low. ", "r²SCAN+rVV10": 2.56, "optB88-vdW": 2.6, "RPBE": 3.13}, {"member": "Ru(10-15)", "note": "Ru(Cp)* has a ring that lies on the slab, and holds its Ru by only one carbon, so it's well on the way to splitting. ", "rev-vdW-DF2": 2.37, "r²SCAN+rVV10": 2.53, "optB88-vdW": 2.34, "RPBE": 2.43}]}]}